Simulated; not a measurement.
{"formula": "SrMgPt", "space_group": "P-62m", "property": "plasma frequency and Fermi velocity", "method": {"name": "r²SCAN", "program": "The DFT code and BoltzTraP2 26.3.1", "known_error": "In our tests on 28 metals, its plasma frequencies missed the measured ones by 13% in the median and were mostly too high, most of all in the magnets Fe and FeSn, at 1.7 and 2.6 times the measured."}, "notes": ["BoltzTraP2 interpolated the bands from 209 irreducible k-points. The sums over the Fermi surface are at 300 K, without spin–orbit coupling. The plasma frequency is Drude's, unscreened. All electrons are taken to have one mean free path λ, which isn't calculated. Correlations that make electrons heavier are left out."], "caution": "The crystal's structure or ground state is in some doubt; see the notes after the results.", "structure": {"cell": {"a": 7.542, "c": 4.379}, "sites": [["Sr", "3f", 0.4167, 0, 0], ["Mg", "3g", 0.7626, 0, 0.5], ["Pt", "1a", 0, 0, 0], ["Pt", "2d", "1/3", "2/3", 0.5]], "relaxed_in": "r²SCAN", "starting_structure": "a calculated one from the Open Quantum Materials Database"}, "values": {"plasma_frequency_eV": 3.72, "rms_fermi_velocity_1e5_m_per_s": 6.47, "resistivity_times_mean_free_path_1e-16_ohm_m2": 24.4, "lowest_plasma_frequency_eV": 3.67, "highest_plasma_frequency_eV": 3.74, "resistivity_times_mean_free_path_along_best_axis_1e-16_ohm_m2": 23.9, "resistivity_times_mean_free_path_along_worst_axis_1e-16_ohm_m2": 25.4}, "ground_state": {"method": "r²SCAN", "program": "dft", "energy_above_hull_meV_per_atom": 29, "magnetic_order": "none"}, "notes_on_the_results": {"notes": ["The plasma frequency is 3.74 eV in the ab plane and 3.67 along c, with a root mean square of 3.72. On their own k-mesh, these sums have 0.30 states per eV and atom at the Fermi level.", "The resistivity times λ is 23.9 × 10⁻¹⁶ Ω m² in the ab plane and 25.4 along c, with a harmonic mean of 24.4.", "The remaining notes are on the crystal's structure and ground state.", "The crystal lies 29 meV per atom above another structure of this formula, one from OQMD in space group P4/nmm.", "Another structure of this formula, one from the Materials Project in space group Pnma, lies 25 meV per atom below the crystal."]}, "run_times": {"this_property": ["r²SCAN single point with band energies, 2 runs (9 atoms, 243 k-points): 29 s (bands at 42 k-points) and 44 s (bands at 96 k-points) on 4 vCPUs (Intel Xeon).", "r²SCAN single point with band energies, 3 runs (9 atoms, 243 k-points): from 7 s (bands at 209 k-points) to 26 s (bands at 320 k-points) on 16 vCPUs, summing to 48 s.", "BoltzTraP2, band interpolation and Boltzmann transport, 3 runs (9 atoms): from 8 s (4 bands, 42 irreducible k-points) to 12 s (5 bands, 209 irreducible k-points) on 4 vCPUs (AMD EPYC), summing to 30 s.", "Together these used 20 vCPU-minutes."]}}